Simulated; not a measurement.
{"material": "amorphous SiO₂/largely crystalline HfO₂ with an oxide layer of 50% Ag and 50% Sr, at 10.9×10¹⁴ cations/cm²", "family": "thinner and thicker dipole layers between amorphous silica and largely crystalline hafnia", "design": {"dopant": "Ag", "codopant": "Sr", "share": 50, "cations": 12}, "added_cations_1e14_per_cm2": {"Ag": 5.44, "Sr": 5.44}, "method": "Learned potentials made this structure. NEP89 quenched the two films, and PET-MAD relaxed them, and then, with every mass set to 25 u, melted the middle of the stack at 5000 K, held it at 3200 K for 4.5 ps, cooled it to 1400 K in 9 ps and then to 100 K, and relaxed it. r²SCAN at 500 eV (PAW, Γ point, dipole correction) then relaxed it for up to 12 steps, towards 0.12 eV/Å. Atoms tagged 0 stayed where the potentials put them, and those tagged 2 moved as one body. The undoped stacks' and crystalline oxides' values were calculated beforehand in the DFT code, with the same PAW files. A threshold shift is the vacuum step of a blank, which is the same stack with a layer of HfO₂, less this stack's. The blank's layer has as many cations as this one. What HSE06 adds to the blank is taken from a blank with eight. No cell was tested for whether bonds still join the silica to the hafnia.", "check_against_measurements": "At this dose the method failed its check. With La, Al and Y, mean shifts from the blank were 0.37 V off, where predicting no shift gives 0.29, though the three came out in the measured order. From the stack with no layer, which wasn't the check's zero, they were 0.20 V off. The measured values were interpolated or scaled from other doses, and the other elements and quantities are unchecked at this one. No measured shift was compared for Ag. Measured with Sr alone, in other stacks: the most negative of five caps of unknown dose (Kirsch et al., Applied Physics Letters, 2008), whose shifts were 0.25 to 0.6 V in size (Sivasubramani et al., VLSI Symposium 2007).", "limits": "There is no silicon channel, gate metal or fixed charge, and the layer was put at the interface by hand. The potentials have no explicit long-range electrostatics. PET-MAD's energies favour large dipoles more than r²SCAN's do, so it probably exaggerates differences between layers. The slab's free faces can set its gap. The melt's height is fixed by an assumed volume for each oxide, which the added thickness mostly repeats.", "note": "This is one small glass. Its step scatters from glass to glass by 0.6 to 1.2 V, depending on the layer, so only the mean of many is a prediction. A state's shares are as the DFT code divides it among the atoms, and another division would give other shares.", "zero_of_the_shifts": "The blank only adds HfO₂ to HfO₂, which should shift nothing, yet its vacuum step lies 0.41 ± 0.05 V from that of the stack with no layer, for an unknown cause. So the zero of these shifts is unsure by about that much, and those from the blank were mostly more negative than the measured ones.", "threshold_shift_of_all_cells_V": {"mean": -1.502, "standard_error": 0.084, "cells": 121, "mean_from_the_stack_with_no_layer": -1.075}, "r2SCAN": {"vacuum_step_hafnia_less_silica_eV": -0.963, "slab_gap_eV": 2.727, "highest_filled_state_shares": {"Si": 0.01, "O": 0.62, "Hf": 0.0, "Ag": 0.36, "Sr": 0.01}, "lowest_empty_state_shares": {"Si": 0.02, "O": 0.41, "Hf": 0.01, "Ag": 0.45, "Sr": 0.1}, "threshold_shift_V": -1.182, "largest_force_left_eV_per_angstrom": 0.101, "dopants": {"Ag": {"effective_coordination_number": 2.66, "oxygen_bond_angstrom": 2.196, "share_of_its_oxygens_on_Si": 0.56, "share_of_its_oxygens_on_Hf": 0.44}, "Sr": {"effective_coordination_number": 4.96, "oxygen_bond_angstrom": 2.536, "share_of_its_oxygens_on_Si": 0.64, "share_of_its_oxygens_on_Hf": 0.39}}, "Si_O_Si_bridges": 41, "oxygens_on_one_Si": 14, "O_O_bonds": 0}, "structure_from_the_learned_potentials": {"cell_angstrom": [10.5, 10.5, 30.0], "elements": "Si O O Si O O Si O O O O O O O O O O O Si Si O Si O O O O Si Si O O Si O O Si Si O Si O Si Si O O O O Si Si O O O O O O O Si Si O O O Si Si Si O O Si O O O Si O O O Si O Hf Hf O Hf O O O Hf O O Hf O O O O O O Hf Hf Hf O O O O Hf O Hf Hf O O Hf Hf O O Hf O Hf Hf O Hf O Hf O Hf O O O O O Hf O O Hf O O O Hf O O O O O O O O O O O Hf O Hf Ag Ag O O O Sr Sr O Ag Sr Sr Ag O O Sr O Ag O Sr O Ag", "tags": "110110010111001001101111011001000100010100000111100100100011011010001010111222122112212221121211222211121221122221121111221122121121211221221112111111111111111111111", "positions_angstrom": [[5.46, 9.761, 10.961], [3.59, 6.691, 9.858], [6.627, 9.704, 5.453], [0.326, 5.476, 14.818], [8.241, 6.536, 12.063], [6.718, 4.893, 7.647], [4.509, 2.993, 8.36], [5.857, 2.946, 9.284], [7.6, 8.615, 7.745], [10.346, 0.266, 12.318], [5.651, 5.811, 11.325], [6.799, 9.755, 10.022], [5.556, 5.339, 5.31], [1.045, 4.351, 5.97], [4.17, 9.999, 9.979], [8.348, 3.036, 8.31], [1.243, 9.675, 5.584], [7.622, 4.669, 10.196], [2.639, 6.749, 13.9], [0.204, 8.68, 6.36], [5.133, 8.299, 11.541], [8.483, 7.326, 15.663], [2.596, 0.454, 12.568], [1.218, 5.972, 13.514], [4.457, 6.346, 7.429], [0.093, 3.902, 14.577], [4.423, 6.875, 11.26], [7.862, 9.688, 6.53], [9.864, 2.401, 6.273], [3.434, 6.613, 12.486], [4.021, 10.445, 8.469], [7.293, 3.114, 5.862], [2.915, 6.08, 5.336], [0.358, 2.242, 9.636], [3.371, 5.82, 8.492], [4.822, 3.277, 6.78], [7.117, 3.914, 8.89], [10.282, 0.799, 9.03], [1.555, 5.878, 6.226], [7.236, 6.075, 10.922], [3.652, 4.265, 8.909], [3.831, 10.454, 5.349], [1.917, 5.953, 7.807], [3.85, 1.557, 8.559], [6.113, 4.17, 6.308], [1.291, 0.401, 11.63], [7.218, 7.171, 9.734], [8.248, 0.139, 17.206], [5.714, 0.444, 11.972], [1.891, 1.73, 6.202], [5.171, 9.845, 7.488], [1.598, 1.74, 10.632], [8.015, 0.734, 7.018], [0.844, 2.901, 6.706], [8.841, 10.401, 15.666], [9.223, 9.119, 5.852], [2.683, 10.059, 7.634], [0.941, 3.118, 8.32], [0.055, 9.726, 9.348], [7.73, 8.623, 9.347], [2.395, 0.167, 6.147], [3.49, 5.798, 14.974], [7.089, 6.601, 15.584], [8.362, 2.306, 6.839], [1.208, 9.614, 10.498], [4.749, 7.971, 5.43], [0.517, 7.113, 5.968], [4.431, 6.442, 5.815], [9.22, 8.957, 9.957], [0.293, 8.938, 7.967], [3.083, 7.438, 17.501], [5.069, 9.499, 5.889], [7.914, 5.432, 18.933], [6.143, 1.97, 20.485], [8.906, 0.511, 19.022], [3.582, 9.114, 22.871], [4.699, 7.366, 23.16], [6.064, 0.363, 24.632], [2.067, 7.451, 20.857], [3.58, 5.62, 22.872], [4.697, 0.365, 23.157], [7.83, 2.53, 19.485], [10.35, 1.998, 18.87], [7.363, 9.109, 24.261], [3.582, 2.117, 22.87], [10.067, 7.356, 20.973], [8.832, 5.612, 22.872], [6.108, 2.109, 22.674], [8.507, 0.359, 24.682], [1.069, 5.848, 16.185], [9.05, 7.154, 19.08], [2.114, 9.113, 24.264], [1.264, 5.571, 20.606], [3.258, 3.867, 24.684], [2.233, 3.804, 20.802], [5.001, 3.636, 20.882], [8.507, 3.858, 24.681], [4.697, 3.868, 23.158], [8.512, 7.361, 24.688], [7.359, 2.108, 24.258], [3.686, 0.332, 18.528], [7.448, 7.982, 19.778], [8.1, 0.799, 14.557], [2.112, 2.115, 24.26], [3.506, 7.677, 19.45], [0.816, 3.866, 24.634], [8.834, 9.109, 22.871], [0.755, 9.029, 20.584], [4.643, 4.662, 17.735], [9.951, 7.361, 23.163], [9.947, 3.86, 23.158], [0.863, 9.104, 22.68], [7.362, 5.61, 24.261], [10.4, 0.398, 20.998], [6.101, 9.134, 20.556], [3.263, 7.368, 24.69], [0.967, 2.207, 20.599], [9.079, 3.676, 17.03], [2.3, 9.432, 19.324], [4.929, 0.379, 21.043], [6.11, 9.107, 22.676], [6.07, 7.361, 24.634], [2.94, 5.522, 17.002], [2.972, 5.666, 19.357], [6.066, 3.864, 24.632], [2.111, 5.616, 24.264], [9.968, 9.184, 19.015], [0.858, 2.109, 22.676], [5.005, 1.94, 18.772], [9.25, 3.911, 18.926], [6.11, 5.611, 22.676], [2.895, 0.354, 16.777], [0.86, 5.609, 22.678], [10.183, 3.834, 20.953], [2.571, 1.661, 19.553], [3.258, 0.367, 24.682], [8.831, 2.108, 22.868], [4.894, 9.203, 18.903], [0.82, 7.36, 24.639], [0.816, 0.365, 24.633], [7.436, 0.202, 20.332], [3.634, 3.579, 19.217], [4.876, 7.5, 20.983], [9.948, 0.36, 23.158], [10.314, 3.572, 12.508], [7.596, 4.892, 13.494], [0.044, 5.614, 19.026], [9.795, 2.927, 10.605], [2.242, 3.726, 17.71], [4.204, 2.196, 11.932], [6.774, 4.704, 16.888], [9.205, 7.425, 17.107], [8.451, 2.828, 15.105], [0.835, 2.287, 16.445], [8.003, 1.407, 12.24], [2.811, 0.166, 14.657], [9.518, 6.465, 14.666], [8.627, 8.844, 15.036], [1.18, 8.692, 16.637], [10.429, 0.12, 15.832], [6.368, 5.543, 20.45], [6.237, 3.188, 13.214], [10.028, 8.173, 12.732], [2.176, 8.187, 14.393], [4.906, 4.48, 14.103]]}, "structure_after_r2SCAN": {"cell_angstrom": [10.5, 10.5, 30.0], "elements": "Si O O Si O O Si O O O O O O O O O O O Si Si O Si O O O O Si Si O O Si O O Si Si O Si O Si Si O O O O Si Si O O O O O O O Si Si O O O Si Si Si O O Si O O O Si O O O Si O Hf Hf O Hf O O O Hf O O Hf O O O O O O Hf Hf Hf O O O O Hf O Hf Hf O O Hf Hf O O Hf O Hf Hf O Hf O Hf O Hf O O O O O Hf O O Hf O O O Hf O O O O O O O O O O O Hf O Hf Ag Ag O O O Sr Sr O Ag Sr Sr Ag O O Sr O Ag O Sr O Ag", "tags": "110110010111001001101111011001000100010100000111100100100011011010001010111222122112212221121211222211121221122221121111221122121121211221221112111111111111111111111", "positions_angstrom": [[5.356, 9.678, 10.989], [3.534, 6.698, 9.846], [6.627, 9.704, 5.453], [0.135, 5.212, 14.735], [8.121, 6.538, 12.08], [6.718, 4.893, 7.647], [4.509, 2.993, 8.36], [5.866, 2.931, 9.258], [7.6, 8.615, 7.745], [10.253, 0.229, 12.253], [5.571, 5.768, 11.286], [6.738, 9.688, 10.094], [5.556, 5.339, 5.31], [1.045, 4.351, 5.97], [4.12, 9.935, 9.955], [8.348, 3.036, 8.31], [1.243, 9.675, 5.584], [7.598, 4.667, 10.202], [2.418, 6.524, 13.811], [0.204, 8.68, 6.36], [5.002, 8.236, 11.594], [8.202, 6.971, 15.528], [2.501, 0.338, 12.551], [1.051, 5.665, 13.424], [4.457, 6.346, 7.429], [-0.042, 3.62, 14.573], [4.326, 6.808, 11.271], [7.862, 9.688, 6.53], [9.864, 2.401, 6.273], [3.283, 6.457, 12.431], [4.021, 10.445, 8.469], [7.293, 3.114, 5.862], [2.915, 6.08, 5.336], [0.343, 2.214, 9.614], [3.371, 5.82, 8.492], [4.822, 3.277, 6.78], [7.117, 3.914, 8.89], [10.273, 0.785, 8.98], [1.555, 5.878, 6.226], [7.16, 6.063, 10.92], [3.652, 4.265, 8.909], [3.831, 10.454, 5.349], [1.917, 5.953, 7.807], [3.85, 1.557, 8.559], [6.113, 4.17, 6.308], [1.213, 0.339, 11.6], [7.154, 7.141, 9.711], [7.921, -0.177, 17.051], [5.566, 0.365, 11.994], [1.891, 1.73, 6.202], [5.171, 9.845, 7.488], [1.559, 1.695, 10.628], [8.015, 0.734, 7.018], [0.844, 2.901, 6.706], [8.523, 10.051, 15.522], [9.223, 9.119, 5.852], [2.683, 10.059, 7.634], [0.941, 3.118, 8.32], [0.007, 9.714, 9.336], [7.676, 8.597, 9.352], [2.395, 0.167, 6.147], [3.29, 5.616, 14.898], [6.85, 6.166, 15.441], [8.362, 2.306, 6.839], [1.164, 9.579, 10.466], [4.749, 7.971, 5.43], [0.517, 7.113, 5.968], [4.431, 6.442, 5.815], [9.164, 8.963, 9.932], [0.293, 8.938, 7.967], [2.834, 7.129, 17.403], [5.069, 9.499, 5.889], [7.57, 5.065, 18.732], [5.796, 1.604, 20.35], [8.563, 0.152, 18.886], [3.212, 8.734, 22.733], [4.33, 6.985, 23.022], [5.695, -0.018, 24.494], [1.69, 7.072, 20.735], [3.211, 5.239, 22.733], [4.328, -0.016, 23.019], [7.481, 2.166, 19.337], [10.01, 1.624, 18.726], [6.993, 8.728, 24.122], [3.212, 1.736, 22.731], [9.694, 6.984, 20.831], [8.463, 5.231, 22.734], [5.739, 1.728, 22.536], [8.137, -0.022, 24.544], [0.855, 5.663, 16.087], [8.699, 6.788, 18.929], [1.745, 8.732, 24.126], [0.897, 5.205, 20.469], [2.888, 3.486, 24.546], [1.86, 3.442, 20.653], [4.636, 3.258, 20.761], [8.137, 3.477, 24.543], [4.327, 3.487, 23.019], [8.142, 6.98, 24.55], [6.99, 1.728, 24.12], [3.366, -0.04, 18.466], [7.102, 7.61, 19.633], [7.865, 0.478, 14.382], [1.742, 1.734, 24.122], [3.161, 7.32, 19.363], [0.446, 3.485, 24.495], [8.464, 8.728, 22.733], [0.387, 8.657, 20.456], [4.353, 4.298, 17.642], [9.582, 6.98, 23.025], [9.578, 3.48, 23.02], [0.493, 8.723, 22.542], [6.993, 5.229, 24.122], [10.022, 0.029, 20.859], [5.765, 8.757, 20.424], [2.894, 6.987, 24.552], [0.607, 1.838, 20.466], [8.782, 3.305, 16.883], [1.968, 9.082, 19.26], [4.558, 0.008, 20.894], [5.741, 8.726, 22.538], [5.7, 6.98, 24.496], [2.688, 5.214, 16.912], [2.611, 5.314, 19.213], [5.696, 3.483, 24.494], [1.742, 5.235, 24.125], [9.626, 8.826, 18.876], [0.489, 1.728, 22.538], [4.668, 1.581, 18.646], [8.907, 3.546, 18.778], [5.74, 5.23, 22.537], [2.553, -0.023, 16.731], [0.49, 5.228, 22.54], [9.818, 3.454, 20.81], [2.215, 1.312, 19.422], [2.888, -0.014, 24.544], [8.462, 1.727, 22.73], [4.565, 8.826, 18.797], [0.451, 6.979, 24.501], [0.447, -0.016, 24.495], [7.069, -0.161, 20.172], [3.284, 3.212, 19.086], [4.531, 7.123, 20.866], [9.578, -0.021, 23.02], [10.172, 3.345, 12.507], [7.531, 4.702, 13.39], [-0.31, 5.246, 18.889], [9.743, 2.878, 10.55], [1.938, 3.395, 17.547], [4.064, 2.109, 11.976], [6.452, 4.235, 16.711], [8.904, 7.104, 16.975], [8.26, 2.508, 14.921], [0.566, 1.87, 16.346], [7.851, 1.25, 12.102], [2.634, -0.132, 14.604], [9.322, 6.181, 14.556], [8.254, 8.5, 14.91], [0.901, 8.348, 16.559], [10.122, -0.302, 15.676], [6.094, 5.126, 20.335], [6.095, 3.073, 13.127], [9.934, 8.136, 12.818], [1.845, 7.953, 14.242], [4.79, 4.429, 13.988]]}, "run_times": ["melt and quench of 2 cells with the learned potential PET-MAD, 64 runs (165 atoms): 2,866 to 7,043 s each on 4 vCPUs (AMD EPYC, Intel Xeon).", "r²SCAN relaxation, 124 runs (165 atoms): 115 to 1,288 s each on 16 vCPUs (AMD EPYC, Intel Xeon).", "HSE06 single point, 4 runs (165 atoms): 513 to 999 s each on 16 vCPUs (AMD EPYC, Intel Xeon)."]}